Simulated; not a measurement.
{"property": "adsorption energy", "adsorbate": "CoCp2", "adsorbate_name": "bis(cyclopentadienyl)cobalt", "adsorbate_formula": "C10H10Co", "surface": "bare NiAl(110)", "series": ["Adsorption of compounds of Co on bare NiAl(110), changing the ligands", "Adsorption of the compounds MCp2 on bare NiAl(110), changing the central atom M", "Adsorption of CoCp2 on bare silicides and aluminides, changing the compound"], "definition": "The energy of the slab with one adsorbate, less those of the relaxed clean slab and the free adsorbate, so that a negative one means binding. It has no zero-point, thermal or spin–orbit term.", "method": "Plane-wave PAW DFT, with a dipole correction and Gaussian smearing of 0.2 eV, extrapolated to none. r²SCAN+rVV10 relaxed the slabs at a cutoff of 570 eV with a shifted 2×2 mesh, and their energies are single points with a Γ-centred 3×3 mesh. rev-vdW-DF2 and vdW-DF2 each relaxed the lowest structure and its references again, with no search of its own (so a looser form may be lower in it) and with the slab scaled to its own lattice, at 510 eV (570 for vdW-DF2). The free adsorbate is in a box, at Γ with 0.01 eV of smearing, relaxed from a conformer that the learned potential OrbMol chose. The DFT code's cutoffs are the middle of a smooth edge, and its single points have its search for lower electronic states. Its runs with the adsorbate are spin-polarised, with a free moment.", "slab": "The slab was cut from the bulk crystal, with 4 atomic layers. The lowest 2 are held at the bulk's places. Its cell has 32 Ni and 32 Al, and one adsorbate on one side, which is 1.08 per nm².", "search": "The learned potential PET-MAD with D3 and another learned potential proposed poses from 240 starts and 48 further moves. DFT took a few steps in 14 trials, and went on to relax 4. The search was for the whole molecule, and didn't look for its reactions, whose products may lie much lower. A further search with PET-MAD, from 80 more starts, let the molecule's ligands slip on its metal, and DFT's trials include its best whole poses. Starts were put in contact, so a barrier may lie between the gas and a structure here.", "known_errors": "Against 16 measured energies of NH₃ and small organic molecules on Cu, Ag, Au and Pt, r²SCAN+rVV10 failed our check. It missed them by 0.22 eV on average (31% of their mean), always binding too strongly, and changes between like cases by 0.22 eV (42%). The other methods' errors in the energies were 11% in rev-vdW-DF2, 34% in vdW-DF2 and 55% in RPBE (4 cases). None of those adsorbates had Co. Against the RPA on its own structures, on Cu, Ru, Mo and TiN, r²SCAN+rVV10 bound molecules more strongly by 0.42 eV on average (44%, in 38 cases), and atoms and radicals by 0.45 eV (12%, in 17). rev-vdW-DF2 did so by 21% and 13%. In 70 random cases, two searches that were at least as thorough as this one differed by over 0.05 eV in five (by up to 1.2 eV, or about 50%), and in a sixth only one of them found a minimum with the molecule whole. So a lower structure is missed in a few per cent or more. In 25 cases, 1.3 to 2 times the area moved the energy by 0.02 eV on average (1%), and 0.19 at most. On ten metallic faces two more held layers moved CO's and O's energies by 0.06 eV on average (2%), and by 0.13 at most.", "adsorption_energy_eV": {"r²SCAN+rVV10": -1.03, "rev-vdW-DF2": -1.04, "vdW-DF2": -0.76}, "agreement": "The 3 functionals agree on the sign. They span 0.28 eV, or 27% of r²SCAN+rVV10's value.", "log10_of_the_desorption_rate_per_s": {"about": "Only an estimate, which takes the binding energy for the barrier. Its prefactor of 1e16 per second is assumed, and could be off by two or three powers of ten. Each 0.1 eV of error in the energy is about another, and r²SCAN+rVV10 mostly binds too strongly, so the true rate is probably higher, and may lie outside the range. A reaction may come first.", "150 °C": {"r²SCAN+rVV10": 4, "range_over_the_functionals": [4, 7]}, "300 °C": {"r²SCAN+rVV10": 7, "range_over_the_functionals": [7, 9]}}, "in_r²SCAN+rVV10": {"geometry": {"about": "A bond here is a distance within 0.4 Å of the sum of two covalent radii, or 0.3 Å with H.", "binding": "No atom of it is within bonding distance of the surface, and it has no ordinary hydrogen bond.", "pair_that_comes_nearest_to_a_bond_ang": {"adsorbate H to surface Ni": 2.84}, "height_of_its_lowest_C_over_the_outermost_Al_and_Ni_ang": 3.61, "its_most_changed_bonds_free_and_adsorbed_ang": {"Co–C": [[2.11, 2.034], [2.109, 2.034], [2.123, 2.066], [2.123, 2.067]], "C–C": [[1.405, 1.425], [1.405, 1.425], [1.442, 1.424], [1.442, 1.424]]}, "largest_move_in_the_slab_but_for_H_ang": {"Al": 0.04}, "shortest_distance_to_its_periodic_images_ang": 5.04}, "parts_of_the_energy_eV": {"straining_the_slab": 0.01, "straining_the_adsorbate": 0.08, "between_its_periodic_images_without_the_slab": -0.02, "joining_the_two_in_those_shapes": -1.1}, "rVV10's_term_within_the_whole_eV": -0.43, "bader_charges_e": {"net_on_the_adsorbate's_atoms": 0.4}, "dipole_of_the_free_adsorbate_debye": 0.04, "work_function_clean_and_covered_eV": [4.87, 2.57], "d_band_centre_of_the_clean_site_from_the_fermi_level_eV": {"Ni": -1.65}, "moments_muB": {"free_adsorbate": 1.0, "clean_slab": 0.0, "slab_with_the_adsorbate": 0.44, "of_which_on_the_adsorbate_by_hirshfeld": 0.42}, "other_relaxed_structures": [{"binding": "No atom of it is within bonding distance of the surface, and it has no ordinary hydrogen bond.", "energy_from_the_same_zero_eV": -0.97}], "structure": {"about": "In Å, from the slab's nearest atom, with z along the outward normal.", "cell_ang": [[11.43, 0.0, 0.0], [-5.715, 8.082, 0.0], [0.0, 0.0, 27.0]], "adsorbate": ["Co 1.38 2.00 4.72", "C 2.09 0.33 3.73", "C 0.67 0.34 3.70", "C 0.21 0.37 5.06", "C 1.34 0.33 5.92", "C 2.50 0.35 5.10", "H 2.73 0.35 2.86", "H 0.06 0.37 2.81", "H -0.82 0.41 5.37", "H 1.33 0.36 7.00", "H 3.53 0.38 5.44", "C 0.69 3.68 3.72", "C 0.23 3.65 5.08", "C 1.37 3.66 5.94", "C 2.53 3.63 5.11", "C 2.11 3.67 3.74", "H 0.07 3.67 2.83", "H -0.80 3.61 5.39", "H 1.36 3.62 7.02", "H 3.55 3.58 5.45", "H 2.75 3.65 2.87"], "nearest_atoms_of_the_slab": ["Ni 0.00 0.00 0.00", "Ni 0.00 4.04 0.00", "Ni 2.86 0.00 0.00", "Ni 2.86 4.04 0.00", "Al 1.43 2.02 0.15", "Al -1.43 2.02 0.17", "Al 4.29 2.02 0.18", "Al 1.43 -2.02 0.18", "Al 1.43 6.06 0.18", "Al -1.43 -2.02 0.19", "Al -1.43 6.06 0.19"]}}, "as_the_other_functionals_relaxed_it": {"rev-vdW-DF2": {"lattice_longer_by_percent": 0.8, "distance_from_its_H_to_Ni_ang": 2.83}, "vdW-DF2": {"lattice_longer_by_percent": 2.8, "distance_from_its_H_to_Ni_ang": 3.06}}, "orbital_levels_from_the_vacuum_eV": {"about": "An empty level within 1.2 eV of the vacuum is left out.", "r²SCAN+rVV10": {"free_adsorbate": {"highest_filled": -3.04, "lowest_empty": -2.17}}}, "runs_below": "They are those on the slab with its adsorbate, and any that ran out of memory. The references' had like inputs, and are left out with their warnings. The first steps were stopped after six on purpose, which the DFT code can call a failure.", "run_times": ["relaxations with a learned potential, and not DFT (85 atoms): 32 s on one shared H100.", "search for poses with the learned potential PET-MAD-S 1.6.0 and D3, 2 runs (85 atoms): 952 to 1,128 s each on 16 vCPUs (AMD EPYC).", "r²SCAN+rVV10 first steps from several poses in the DFT code, 4 runs (85 atoms): 803 to 1,530 s each on 8 vCPUs (AMD EPYC).", "r²SCAN+rVV10 relaxation, 4 runs (85 atoms): 136 to 1,034 s each on 8 vCPUs (AMD EPYC).", "r²SCAN+rVV10 single point, 2 runs (85 atoms): 311 to 495 s each on 16 vCPUs (AMD EPYC).", "rev-vdW-DF2 relaxation (85 atoms): 704 s on 8 vCPUs (Intel Xeon).", "rev-vdW-DF2 single point (85 atoms): 244 s on 16 vCPUs (AMD EPYC).", "vdW-DF2 relaxation (85 atoms): 3,186 s on 8 vCPUs (Intel Xeon).", "vdW-DF2 single point (85 atoms): 187 s on 16 vCPUs (AMD EPYC)."]}